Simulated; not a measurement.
{"formula": "Mg2GeO4", "space_group": "Fd-3m", "property": "barrier to an ion's migration", "of": {"ion": "Mg", "charge": 2, "mechanism": "vacancy", "path": "the easiest"}, "method": {"name": "r²SCAN in a supercell, on paths from nudged elastic bands in the learned potential PET-MAD", "program": "The DFT code, with UPET 0.3.1 and ASE 3.30 for the paths", "known_error": "For doubly charged ions in crystals without moments we have compared only four barriers with measurements, which plain r²SCAN missed by 0.1 to 0.3 eV, three of them too low."}, "notes": ["The barrier is the least energy, above the lowest form of one isolated vacancy, at which the hops that were found join into an endless path. The energy to make the vacancy, its binding to other defects, and zero-point motion are left out.", "The supercell has 56 atoms and repeats every 8.2 Å, with the crystal's lattice held. The vacancy is made by removing Mg²⁺, against a uniform background charge, so no polaron goes with it.", "The potential's own values and the size corrections come from structures that the learned potential PET-MAD relaxed and DFT didn't. The potential was trained on r²SCAN, and has no notion of charge.", "Each energy has its own size correction, for the strain between the defect and its periodic copies, which the potential finds in a cell of 224 atoms. By a sum over point charges, the charge's interaction with its copies makes the barrier too high by about 0.6 eV divided by the static permittivity, which wasn't calculated.", "The search follows a limited number of forms and hops, and can miss a lower path.", "Fixed settings of the search for hops, unless a run says otherwise: BFGS relaxes the defect's forms to 0.015 eV/Å or for 150 steps, whichever comes first. A band starts with 5 to 9 images between its ends, and has springs of 1 eV/Å² and the improved tangent. FIRE moves it to 0.3 eV/Å or for 25 steps, and then, with its top image climbing and looser limits for the others, to 0.04 eV/Å or for 80 steps. A band that passes a resting place is split there. A top image that hasn't settled is then moved on its own, by BFGS. A hop is given up if its ends relax to other places, if over 0.12 eV/Å is left on its top image, or if an atom jumps over 2.2 Å between images. In a larger cell BFGS relaxes each form and saddle to 0.01 eV/Å or for 110 steps, with a saddle kept from moving along its band. Any band still running 120 minutes into the search is stopped, and so is any relaxation at 180 minutes.", "Fixed settings of DFT's correction of a hop: it takes up to 10 quasi-Newton steps, which start from the potential's force constants and move no atom over 0.2 Å. They end once the next is predicted to change the energy by under 0.02 eV, or 0.06 after the last that is allowed, and that change is added. A saddle whose first forces reach 0.15 eV/Å (rms) is also tested by a step off it, if any step is left.", "The remaining notes are on the crystal's structure and ground state.", "The measured crystal that matches it was made under high pressure, and may be only metastable at normal pressure.", "The gap in r²SCAN is typically 20 to 30% too narrow, by our tests."], "caution": "The crystal's structure or ground state is in some doubt; see the notes after the results.", "structure": {"origin_choice": 2, "cell": {"a": 8.248}, "sites": [["Mg", "16c", 0, 0, 0], ["Ge", "8b", 0.375, 0.375, 0.375], ["O", "32e", 0.2502, 0.2502, 0.2502]], "relaxed_in": "r²SCAN", "starting_structure": "a measured one from the Crystallography Open Database"}, "values": {"barrier_eV": 0.79, "path_crosses_the_crystal": "in all three directions", "hops_calculated_in_DFT": [{"between": "two Mg sites", "length_Å": 2.92, "direction": "along ⟨110⟩", "saddle_above_the_lowest_form_eV": 0.79}], "neighbours_of_the_moving_ion": {"at_the_limiting_saddle": "3 O at 1.85 to 1.93 Å, 1 more O at 2.30 Å and 3 Ge at 2.77 to 3.13 Å", "nearest_other_atom_there": "O at 2.87 Å", "nearest_O_there_had_they_not_moved": "1.63 to 1.81 Å", "nearest_O_when_it_is_on_its_lattice_site": "6 at 2.06 Å"}, "size_correction_in_the_barrier_eV": -0.11, "by_the_learned_potential_alone": {"barrier_eV": 0.75, "energies_along_the_limiting_hop_without_size_correction_eV": [0.0, 0.14, 0.61, 0.86, 0.8, 0.86, 0.63, 0.14, 0.0], "limiting_hop_bows_by_Å": 0.6}}, "ground_state": {"method": "r²SCAN", "program": "dft", "energy_above_hull_meV_per_atom": 0, "magnetic_order": "none"}, "notes_on_the_results": {"notes": ["In the potential, and before any correction for the cell's size, the limiting hop has a resting place on the way, 0.06 eV below the saddle.", "On the potential's vacancy and saddle, r²SCAN found forces of 0.31 eV/Å (rms). Relaxing them in r²SCAN moved atoms by up to 0.04 Å. That took 1 step for the vacancy and 1 step for the saddle.", "In the supercell the potential has 0.86 eV for the saddle that limits its own easiest path, and on the same structures, with no atom moved, a second potential, PET-OMat, has 0.95 eV.", "The remaining notes are on the crystal's structure and ground state.", "Learned potentials relaxed some other structures of this formula and put them higher, and DFT didn't calculate them, so one may still be lower."]}, "run_times": {"this_property": ["The learned potential PET-MAD, relaxations and nudged elastic bands for a vacancy's hops (55 atoms, at least 1 path, minima and saddles relaxed again with 223 atoms): 86 s on 16 vCPUs (Intel Xeon).", "The learned potential PET-MAD, finite-difference Hessian to precondition DFT's steps, 2 runs (55 atoms): 31 to 33 s each on 4 vCPUs (Intel Xeon).", "r²SCAN single point, 5 runs (55 atoms, 1 k-point, charged cell): 5 to 6 s each on 4 vCPUs (AMD EPYC), summing to 26 s.", "Together these used 29 vCPU-minutes."]}}